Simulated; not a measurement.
{"formula": "HfGe2F8", "space_group": "C2/m", "property": "refractive index and optical absorption", "method": {"name": "r²SCAN+rVV10 by independent particles, moved to HSE06's gap, without excitons, local fields, phonons or spin–orbit coupling", "program": "dft", "known_error": "In our tests on 54 crystals with direct gaps over 1.2 eV, it missed the refractive index measured below the gap by 3% on average, while Abbe numbers were about a quarter too high, and absorption near the edge was often only half the measured."}, "notes": ["Local fields would lower the index and the absorption most for light polarised perpendicular to its layers. In our tests on four layered semiconductors, that index less the one within the layers was 0.2 to 0.6 too high, so a large birefringence may be half the real one, and a small one many times too small or of the wrong sign.", "The onsets rest on HSE06's gap, which is too narrow in such halides, and leave out excitons, which lower a real edge and so take back part of that error. In our tests on five, that gap lay from 1.5 eV under the measured edge of absorption to 0.3 above it.", "Coordinates of k are in the reciprocal axes of the conventional cell.", "The remaining notes are on the crystal's structure and ground state.", "The gap of a halide in r²SCAN+rVV10 is typically 25 to 35% too narrow, by our tests."], "structure": {"cell": {"a": 9.212, "b": 7.24, "c": 5.093, "beta": 104.22}, "sites": [["Hf", "2a", 0, 0, 0], ["Ge", "4i", 0.3565, 0, 0.7154], ["F", "4i", 0.1309, 0, 0.7346], ["F", "4i", 0.3843, 0, 0.0846], ["F", "8j", 0.1279, 0.1963, 0.218]], "relaxed_in": "r²SCAN+rVV10", "starting_structure": "a calculated one from the Alexandria database"}, "values": {"refractive_index_at_long_wavelengths": 1.64, "electronic_permittivity": 2.69, "refractive_index_at_589_nm": 1.66, "refractive_index_at_589_nm_by_polarisation": {"at 6° from c": 1.63, "along b": 1.68, "nearly perpendicular to the bc plane": 1.68}, "birefringence_at_long_wavelengths": 0.046, "birefringence_at_589_nm": 0.053, "abbe_number": 41, "onset_of_direct_absorption_at_1_per_μm_eV": 6.21, "onset_above_band_gap_eV": 0.12, "onset_of_direct_absorption_at_10_per_μm_eV": 6.25, "direct_absorption_at_589_nm_per_μm": 0, "efficiency_of_an_ideal_solar_cell_0.5_μm_thick_by_direct_absorption_percent": 0.0}, "ground_state": {"method": "r²SCAN+rVV10", "program": "dft", "energy_above_hull_meV_per_atom": 76, "magnetic_order": "none"}, "notes_on_the_results": {"notes": ["Every transition is moved up by 0.91 eV, which makes the least direct gap 6.21 eV, as in HSE06. The band gap in HSE06 is 6.09 eV, and without phonons nothing is absorbed between the two.", "The transition across r²SCAN+rVV10's least direct gap, at the zone-boundary point k = (0.5, 0.5, −0.5), is allowed: its Kane energy 2|p|²/m is 2.51 eV, as a mean over polarisations.", "Some polarisation reaches 1 per μm at 6.21 eV, and at 6.54 eV all of them do, a spread of 0.33 eV. The first polarisation lies at 24° from a and the last at 33° from c, 84° apart.", "Up to 13 eV, the mean ε₂, smoothed, has peaks of 3.4 at 7.3 eV, 2.9 at 9.3 eV and 3.9 at 10.1 eV."]}, "run_times": {"this_property": ["HSE06 single point with band energies (11 atoms, 36 k-points, bands at 10 k-points): 14 s on 16 vCPUs (AMD EPYC).", "r²SCAN+rVV10 single point with independent-particle optics, 2 runs (11 atoms, 105 k-points): 21 s (1 k-point for the optics, 27 empty bands) and 4.0 min (40 empty bands) on 4 vCPUs (AMD EPYC).", "Together these used 21 vCPU-minutes."]}}